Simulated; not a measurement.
{"formula": "TbNiBC", "space_group": "P4/nmm", "property": "plasma frequency and Fermi velocity", "method": {"name": "r²SCAN", "program": "Our DFT code and BoltzTraP2 26.3.1", "known_error": "In our tests on 28 metals, its plasma frequencies missed the measured ones by 13% in the median and were mostly too high, most of all in the magnets Fe and FeSn, at 1.7 and 2.6 times the measured."}, "notes": ["BoltzTraP2 interpolated the bands from 195 irreducible k-points. The sums over the Fermi surface are at 300 K, without spin–orbit coupling. The plasma frequency is Drude's, unscreened. All electrons are taken to have one mean free path λ, which isn't calculated. Correlations that make electrons heavier are left out.", "The remaining notes are on the crystal's structure and ground state.", "Tb is calculated as trivalent, with its 4f electrons held in the core, so their moment and levels are left out. Its PAW file is pslibrary's, regenerated with an added f projector that was set by agreement with VASP."], "structure": {"origin_choice": 2, "cell": {"a": 3.593, "c": 7.51}, "sites": [["Tb", "2c", 0.25, 0.25, 0.3327], ["Ni", "2a", 0.75, 0.25, 0], ["B", "2c", 0.25, 0.25, 0.8571], ["C", "2c", 0.25, 0.25, 0.6584]], "relaxed_in": "r²SCAN", "starting_structure": "a calculated one from the Open Quantum Materials Database"}, "values": {"plasma_frequency_eV": 3.42, "rms_fermi_velocity_1e5_m_per_s": 5.72, "resistivity_times_mean_free_path_1e-16_ohm_m2": 26.1, "lowest_plasma_frequency_eV": 3.28, "highest_plasma_frequency_eV": 3.49, "resistivity_times_mean_free_path_along_best_axis_1e-16_ohm_m2": 26.1, "resistivity_times_mean_free_path_along_worst_axis_1e-16_ohm_m2": 26.3}, "ground_state": {"method": "r²SCAN", "program": "our DFT code", "energy_above_hull_meV_per_atom": 0, "magnetic_order_without_4f_moments": "none"}, "notes_on_the_results": {"notes": ["The plasma frequency is 3.49 eV in the ab plane and 3.28 along c, with a root mean square of 3.42. On their own k-mesh, these sums have 0.17 states per eV and atom at the Fermi level.", "The resistivity times λ is 26.1 × 10⁻¹⁶ Ω m² in the ab plane and 26.3 along c, with a harmonic mean of 26.1."]}, "run_times": {"this_property": ["Our DFT code, r²SCAN single point with band energies, 2 runs (8 atoms, 486 k-points): 21 s (bands at 195 k-points) and 26 s (bands at 84 k-points) on 4 vCPUs.", "Our DFT code, r²SCAN single point with band energies (8 atoms, 486 k-points, bands at 320 k-points): 8 s on 16 vCPUs (AMD EPYC).", "BoltzTraP2, band interpolation and Boltzmann transport, 2 runs (8 atoms, 6 bands): 6 s (84 irreducible k-points) and 7 s (195 irreducible k-points) on 4 vCPUs (Intel Xeon).", "Together these used 6.1 vCPU-minutes."]}}